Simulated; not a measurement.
{"formula": "HfNi5P2", "space_group": "Immm", "property": "orbital make-up of the electronic states", "method": {"name": "r²SCAN, with Löwdin's projections of the states", "program": "our DFT code", "known_error": "In our tests on 61 crystals, our DFT code and VASP agreed within 0.05 eV on a centre and 1 point on a share nine times in ten, but another choice of orbitals often changes a share by 10 to 60% of itself, and typically moves a centre by 0.1 eV, or by 0.3 for an early metal's d and 0.7 for a metal's p."}, "notes": ["Our DFT code projects the states on free atoms' orbitals, made orthogonal by Löwdin's method, and our own script averages over energy, so counts and shares are approximate.", "A shell's centre is the mean energy of the middle 80% of its filled states, over all its element's atoms, and its marks are the means around their 10% and 90% points. Its count includes its share of the bonds, so a formally empty shell has one too.", "Energies are from the Fermi level, and states are counted down to −12 eV, or −17 for Hf 5d and P 3p. A shell may have gaps between its marks, so its centre is a mean and needn't be a level. Weight in a distant band can pull a mark far out, and the centre too.", "Densities of states are of both spins, and are converged to about 5%, except beside narrow peaks and in dips. Those at the Fermi level are averaged over about 0.1 eV, so beside a steep edge they take in its tail.", "The rest of the states lies in shells that aren't named, such as most elements' outer s, or in no orbital, as between the atoms. Most metals' empty p shells aren't projected on, so their neighbours' counts and shares take in part of that weight.", "These states are calculated without spin–orbit coupling, which would split Hf 5d."], "structure": {"cell": {"a": 3.55, "b": 6.376, "c": 8.506}, "sites": [["Hf", "2a", 0, 0, 0], ["Ni", "2d", 0.5, 0, 0.5], ["Ni", "8l", 0, 0.194, 0.3513], ["P", "4j", 0.5, 0, 0.2476]], "relaxed_in": "r²SCAN", "starting_structure": "a calculated one from the Alexandria database"}, "values": {"filled_shells": {"Hf 5d": {"electrons_per_atom": 3.1, "centre_eV": -3.35, "lower_mark_eV": -8.4, "upper_mark_eV": -0.7}, "Ni 3d": {"electrons_per_atom": 8.8, "centre_eV": -2.43, "lower_mark_eV": -4.5, "upper_mark_eV": -0.9}, "P 3p": {"electrons_per_atom": 3.8, "centre_eV": -5.88, "lower_mark_eV": -7.7, "upper_mark_eV": -2.2}}, "states_at_the_fermi_level_per_eV_per_atom": 0.7, "mean_states_per_eV_per_atom_in_ranges_from_the_fermi_level": {"−1.5 to 0 eV": 1.01, "−0.3 to 0 eV": 0.87, "0 to 0.3 eV": 0.67, "0 to 1.5 eV": 0.45}, "shares_at_the_fermi_level_percent": {"Ni 3d": 70, "P 3p": 12, "Hf 5d": 11, "the rest": 6}, "states_at_the_fermi_level_per_eV_per_atom_of_its_element": {"Hf 5d": 0.6, "Ni 3d": 0.79, "P 3p": 0.35}}, "ground_state": {"method": "r²SCAN", "program": "our DFT code", "energy_above_hull_meV_per_atom": 52, "magnetic_order": "none"}, "notes_on_the_results": {"notes": ["Within 1.5 eV of the Fermi level the density of states, per eV and atom and averaged over about 0.1 eV, is highest (2.00) at −1.35 eV. Within 1.5 eV of the Fermi level it is lowest (0.23) at the upper end of that range."]}, "run_times": {"this_property": ["Our DFT code, r²SCAN single point with density of states (8 atoms, 11×11×11 k-mesh, 21×21×21 k-mesh for the density of states): 45 s on 16 vCPUs (AMD EPYC)."]}}